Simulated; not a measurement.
{"formula": "SrMg2Ga4Al", "space_group": "R-3m", "property": "relaxed structure and formation energy", "method": {"name": "r²SCAN", "program": "dft", "known_error": "On alloys and other crystals with few anions or none in our tests, it missed measured formation enthalpies by 0.05 eV per atom and volumes by 1.5% on average. Its competing phases and elements may have used any of our builds. Put on one zero, their energies agreed within 0.13 meV per atom in nine of ten, but about one magnetic run in fifty ended in another state."}, "notes": ["A learned potential took the relaxation's first steps, and DFT finished it. No distortion of lower symmetry was looked for, except any that an order of spins or orbitals brings, so the crystal may be unstable against one.", "The hull is built from a list of measured and predicted phases of these elements, in the same method. Most of those were relaxed by a learned potential and then loosely by DFT, which in a few left the potential's cell as it was.", "The states at the Fermi level are averaged over about 0.1 eV.", "A label such as Ga1 counts that element's sites, in the structure's order.", "Our list of phases has no other structure of this formula, so none was compared."], "structure": {"cell": {"a": 4.663, "c": 27.317}, "sites": [["Sr", "3a", 0, 0, 0], ["Mg", "6c", 0, 0, 0.2339], ["Ga", "6c", 0, 0, 0.1281], ["Ga", "6c", 0, 0, 0.4043], ["Al", "3b", 0, 0, 0.5]], "relaxed_in": "r²SCAN", "before_relaxation": {"source": "a calculated one from the Alexandria database", "space_group": "R-3m", "cell": {"a": 4.753, "c": 27.073}, "sites": [["Sr", "3a", 0, 0, 0], ["Mg", "6c", 0, 0, 0.2363], ["Ga", "6c", 0, 0, 0.128], ["Ga", "6c", 0, 0, 0.4032], ["Al", "3b", 0, 0, 0.5]]}}, "values": {"formation_energy_eV_per_atom": -0.199, "energy_above_hull_meV_per_atom": 145, "cohesive_energy_eV_per_atom": 2.72, "band_gap_eV": 0.0, "states_at_fermi_level_per_eV_per_atom": 0.41, "unenhanced_sommerfeld_coefficient_mJ_per_K2_per_mol_of_atoms": 0.95, "density_g_per_cm3": 4.28, "volume_Å3_per_atom": 21.43, "magnetic_order": "none", "dimensions_of_bonding": 3, "is_polar": false, "nearest_neighbours_Å": {"Ga–Al": 2.62, "Mg–Ga": 2.8, "Sr–Ga": 3.32}, "neighbours": {"Sr": "8 Ga (6 at 3.32 and 2 at 3.50 Å) and 6 Mg at 3.82 Å", "Mg": "7 Ga (6 at 2.80 and 1 at 2.89 Å), 3 Al at 3.26 Å and 3 Sr at 3.82 Å", "Ga1": "4 Mg (3 at 2.80 and 1 at 2.89 Å), 3 Al at 2.89 Å, 6 Ga (3 at 3.11 and 3 at 3.42 Å) and 1 Sr at 3.50 Å", "Ga2": "1 Al at 2.62 Å, 3 Mg at 2.80 Å, 3 Ga at 3.11 Å and 3 Sr at 3.32 Å", "Al": "8 Ga (2 at 2.62 and 6 at 2.89 Å) and 6 Mg at 3.26 Å"}, "lowest_mixture_of_other_formulas": [{"formula": "MgGa", "space_group": "Cmcm", "share_of_atoms": 0.375, "formation_energy_eV_per_atom": -0.173, "structure_is_by_analogy": true}, {"formula": "SrGa2Al2", "space_group": "I4/mmm", "share_of_atoms": 0.312, "formation_energy_eV_per_atom": -0.433, "structure_is_from": "the Materials Project"}, {"formula": "SrMgGa3", "space_group": "I-4m2", "share_of_atoms": 0.312, "formation_energy_eV_per_atom": -0.46, "structure_is_by_analogy": true}], "energy_above_that_mixture_meV_per_atom": 145}, "notes_on_the_results": {"notes": ["The formation energy is relative to fcc Sr (ferromagnetic in r²SCAN, unlike the real metal; the moments lower that metal by about 8 meV per Sr atom), hcp Mg, α-Ga and fcc Al.", "No moments survive from a start with parallel spins."]}, "run_times": {"relaxation_and_ground_state": ["The learned potential PET-MAD, first guess at the structure, which DFT may not use (8 atoms): 11 s on 4 vCPUs (AMD EPYC).", "r²SCAN single point, 4 runs (8 atoms): from 4 s (242 k-points, light settings) to 8 s (578 k-points) on 4 vCPUs, summing to 27 s.", "r²SCAN relaxation, 2 runs (8 atoms): 7 s (578 k-points, 5 steps) and 10 s (256 k-points, 6 steps) on 16 vCPUs (AMD EPYC).", "r²SCAN single point with band energies (8 atoms, 338 k-points, bands at 154 k-points): 5 s on 16 vCPUs (AMD EPYC).", "Together these used 8.4 vCPU-minutes."]}}